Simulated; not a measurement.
{"title": "The residual resistivity of RuAl (CsCl type) with Ti on sites of Al, 11.8 for each 100 of all its sites, which is 24% of its Al sites", "composition, at.%": {"Ru": 50.0, "Al": 38.2, "Ti": 11.8}, "the perfect crystal": "RuAl (CsCl type), Pm-3m (221)", "series": ["The residual resistivity of RuAl (CsCl type) with Ti on sites of Al", "The residual resistivity of RuAl (CsCl type) with defects, about 12 for each 100 of all the crystal's sites", "The residual resistivity of aluminides with Ti on sites of Al, about 12 for each 100 of all the crystal's sites"], "method": "The Kubo–Greenwood formula, summed by our own script on the levels and velocities of plane-wave PAW DFT in VASP 6.6.1, in r²SCAN, PBEsol and LDA, all on structures that PBEsol relaxed at 400 eV on 2×2×2 k-points. Each method has one self-consistent run on each cell, on 8 other inequivalent k-points, at 400 eV, with a Gaussian smearing of 0.1 eV and the PBE PAW datasets Al, Ti_pv and Ru. The runs have no spin, and no moments were tried. A periodic cell conducts perfectly by itself, so each one's conductivity, as a mean over directions, was summed with an added scattering rate η of 0.1 to 0.5 eV (a Lorentzian's half width), and fitted to 1/(ρ + aη) + cη. The result is the cells' mean ρ, and the extrapolation is our own. The atoms are at rest, so it leaves out phonons, as well as grain boundaries, surfaces, spin–orbit coupling and localisation beyond the cell.", "structures found by": "Three supercells of different shapes each had 106 Ru and 106 Al sites. In each, 25 random Al atoms were replaced by Ti. Each cell was shaken and relaxed on the learned potential PET-MAD, and PBEsol then relaxed its atoms and its cell. The disorder is frozen in, and wasn't annealed. We didn't calculate whether the crystal would hold so much, or would hold it in this form, so a real film may instead have other defects, clusters or a second phase.", "our tests": "We compared about 680 of our results with about 3 defects for each 100 sites, in PBEsol, with the dilute limit by another method and program, which they needn't match exactly. In hosts with ample carriers, about 530 defects with no spin gave a median of 0.99 times that limit, with four fifths between 0.78 and 1.22 times, and all between 0.3 and 2.5. Another 70 weak scatterers, whose limit is under 5 µΩ·cm, gave 0.8 to 2.3 times, and 34 that were run with spin 0.2 to 1.9. In semimetals and other hosts with few carriers, 46 gave 0.1 to 3.3 times. That leaves out the cases that we call unresolved and ten whose guests lay in another place, and no larger amount was compared. The functionals share these errors, so their spread is no bound on them.", "lab check": "This method narrowly passed its lab check on crystals. r²SCAN (or PBEsol, for three with moments) was off by a factor of 1.32 on average, where our limit for passing is 1.35, against the measured residual resistivities of 21 crystals with 2 to 26% of vacancies or solutes. It gave 0.6 to 1.3 times the measured value, but 3.5 times for one nitride whose perfect crystal is unstable. It put in the right order all ten pairs that differ only in amount, and whose measured values differ by over 20%. None had interstitials or exchanged atoms, and none was of NiAl, TiN, Ru, Mo, Rh or Ir.", "results": {"r²SCAN": {"the residual resistivity, in µΩ·cm": 33.9, "the same from each cell alone, µΩ·cm": [32.3, 35.0, 34.4], "the same from η of 0.2 to 0.6 eV, µΩ·cm": 36.4, "the same for the perfect crystal, which should give zero, µΩ·cm": 0.2, "states at the Fermi level, per eV and atom": 0.7, "the perfect crystal's states there": 0.78}, "PBEsol": {"the residual resistivity, in µΩ·cm": 35.2, "the same from each cell alone, µΩ·cm": [34.6, 36.7, 34.4], "the same from η of 0.2 to 0.6 eV, µΩ·cm": 37.6, "the same for the perfect crystal, which should give zero, µΩ·cm": 0.2, "states at the Fermi level, per eV and atom": 0.74, "the perfect crystal's states there": 0.81}, "LDA": {"the residual resistivity, in µΩ·cm": 35.6, "the same from each cell alone, µΩ·cm": [35.0, 37.1, 34.8], "the same from η of 0.2 to 0.6 eV, µΩ·cm": 38.0, "the same for the perfect crystal, which should give zero, µΩ·cm": 0.2, "states at the Fermi level, per eV and atom": 0.74, "the perfect crystal's states there": 0.81}}, "the methods' range, as % of their mean": 5, "the resistivity over the number of defects for each 100 of all the sites, µΩ·cm": {"r²SCAN": 2.9, "PBEsol": 3.0, "LDA": 3.0}, "the relaxed cells, in PBEsol": {"density, g/cm³": 8.22, "the perfect crystal's density, g/cm³": 8.06, "swelling over the perfect crystal with as many sites, % by volume (unsure by 0.5 points or more)": 1.8, "the largest principal strain of any cell against the perfect crystal, at equal volumes, % (unsure by up to 2 points)": 0.1, "rms move of the atoms from their sites, Å": 0.03, "shortest and typical distance from an atom of the first element to the nearest of the second, Å": {"Ti–Ti": [3.02, 3.05], "Ti–Al": [2.91, 2.96], "Ti–Ru": [2.55, 2.58], "Al–Al": [2.94, 2.98], "Al–Ru": [2.56, 2.58], "Ru–Ru": [2.92, 2.97]}}, "the first cell": {"vectors, Å": [[-0.003, -11.98, 5.993], [2.99, -5.982, -11.971], [14.965, 2.997, 2.993]], "atoms, Å": [["Al", 4.49, -10.48, -7.49], ["Al", 4.51, -16.46, -4.47], ["Al", 4.5, -13.46, -4.47], ["Al", 4.49, -10.48, -1.48], ["Al", 4.47, -10.46, 1.49], ["Al", 4.47, -10.47, 4.48], ["Al", 4.5, -7.49, -4.49], ["Al", 4.49, -7.48, -1.46], ["Al", 4.47, -7.49, 1.49], ["Al", 4.48, -7.5, 4.48], ["Al", 4.48, -4.49, -7.49], ["Al", 4.49, -4.51, 1.49], ["Al", 7.48, -10.49, -7.5], ["Al", 4.49, -13.47, 1.5], ["Al", 4.49, -1.49, 1.49], ["Al", 7.48, -16.45, -4.48], ["Al", 7.48, -13.49, -4.48], ["Al", 7.48, -13.48, -1.48], ["Al", 7.48, -10.47, -4.48], ["Al", 7.49, -10.45, -1.48], ["Al", 7.49, -10.46, 1.51], ["Al", 7.48, -7.48, -7.49], ["Al", 7.49, -7.49, -1.48], ["Al", 7.48, -7.49, 1.51], ["Al", 7.47, -7.5, 4.49], ["Al", 7.48, -4.5, -7.48], ["Al", 7.48, -4.51, -1.49], ["Al", 7.49, -4.49, 1.52], ["Al", 7.48, -1.47, -1.48], ["Al", 10.48, -7.49, -7.52], ["Al", 10.48, -16.45, -4.48], ["Al", 10.48, -13.46, -1.49], ["Al", 10.48, -10.5, -4.49], ["Al", 10.48, -10.48, 1.49], ["Al", 10.47, -10.46, 4.48], ["Al", 10.46, -7.48, -4.49], ["Al", 10.48, -7.49, -1.47], ["Al", 10.49, -7.47, 1.49], ["Al", 10.47, -7.49, 4.46], ["Al", 13.46, -13.47, -4.48], ["Al", 10.49, -4.49, -7.5], ["Al", 10.49, -4.48, -4.49], ["Al", 10.48, -4.52, -1.49], ["Al", 10.47, -4.51, 1.48], ["Al", 10.47, -4.51, 4.5], ["Al", 10.49, -1.49, -1.5], ["Al", 10.48, -1.5, 1.49], ["Al", 13.46, -7.47, -7.48], ["Al", 10.48, 1.51, 1.5], ["Al", 13.46, -13.48, -1.47], ["Al", 13.46, -10.45, -1.5], ["Al", 13.45, -10.46, 1.51], ["Al", 13.46, -10.44, 4.51], ["Al", 13.47, -7.47, -4.5], ["Al", 13.46, -7.47, -1.48], ["Al", 13.45, -7.48, 1.53], ["Al", 13.47, -7.49, 4.48], ["Al", 13.47, -7.5, 7.49], ["Al", 13.46, -4.49, -7.48], ["Al", 13.45, -4.49, -4.5], ["Al", 13.46, -4.51, -1.47], ["Al", 13.45, -4.5, 1.51], ["Al", 13.47, -4.49, 4.49], ["Al", 13.46, -1.5, -4.48], ["Al", 13.46, -1.49, -1.48], ["Al", 16.45, -4.49, -7.5], ["Al", 16.44, -13.46, -1.48], ["Al", 16.44, -10.48, 1.5], ["Al", 1.48, -13.46, 1.49], ["Al", 16.45, -7.48, -1.49], ["Al", 1.48, -10.47, -1.47], ["Al", 1.5, -10.47, 1.47], ["Al", 1.5, -10.48, 4.5], ["Al", 16.45, -4.48, -4.49], ["Al", 1.49, -7.5, -1.49], ["Al", 1.5, -7.51, 1.51], ["Al", 4.5, -13.5, -7.48], ["Al", 1.49, -4.49, -1.49], ["Al", 1.5, -4.5, 1.5], ["Al", 1.5, -1.46, -1.49], ["Al", 4.5, -7.47, -10.47], ["Ti", 4.49, -13.45, -1.5], ["Ti", 4.51, -10.49, -4.48], ["Ti", 4.5, -7.48, -7.5], ["Ti", 4.49, -4.48, -4.51], ["Ti", 4.48, -4.52, -1.45], ["Ti", 4.48, -1.45, -1.47], ["Ti", 7.48, -10.46, 4.5], ["Ti", 7.49, -7.52, -4.49], ["Ti", 10.46, -13.47, -4.48], ["Ti", 7.54, -4.49, -4.48], ["Ti", 7.48, -4.5, 4.46], ["Ti", 7.45, -13.43, 1.5], ["Ti", 7.5, -1.5, 1.51], ["Ti", 10.48, -10.47, -1.48], ["Ti", 10.52, -1.5, -4.48], ["Ti", 13.42, -10.48, -4.48], ["Ti", 16.48, -10.52, -4.52], ["Ti", 13.46, -1.51, 1.46], ["Ti", 13.46, -1.5, 4.48], ["Ti", 13.45, 1.56, 1.51], ["Ti", 16.46, -10.48, -1.46], ["Ti", 16.45, -7.46, -4.46], ["Ti", 16.44, -4.54, -1.49], ["Ti", 16.44, -1.49, -4.53], ["Ti", 1.44, -4.47, -4.46], ["Ru", 0.01, -5.99, 3.0], ["Ru", 3.0, -17.94, -5.95], ["Ru", 3.0, -14.98, -5.96], ["Ru", 3.0, -14.98, -2.99], ["Ru", 2.99, -11.99, -5.99], ["Ru", 2.97, -11.96, -2.97], ["Ru", 2.99, -11.98, 0.01], ["Ru", 2.99, -11.97, 2.98], ["Ru", 3.0, -8.97, -8.99], ["Ru", 3.0, -8.98, -5.98], ["Ru", 3.0, -8.99, -2.97], ["Ru", 2.99, -8.98, -0.01], ["Ru", 2.99, -8.99, 3.0], ["Ru", 2.98, -5.98, -9.0], ["Ru", 2.97, -5.98, -5.97], ["Ru", 2.99, -5.99, -2.99], ["Ru", 2.97, -6.0, 0.01], ["Ru", 2.98, -5.99, 3.0], ["Ru", 2.97, -2.99, -5.98], ["Ru", 2.99, -2.99, -2.99], ["Ru", 2.98, -2.99, 0.01], ["Ru", 2.99, 0.02, 0.02], ["Ru", 5.99, -14.96, -5.97], ["Ru", 5.99, -14.97, -2.98], ["Ru", 5.99, -11.98, -5.98], ["Ru", 6.02, -11.97, -2.98], ["Ru", 5.99, -11.95, 0.01], ["Ru", 5.97, -11.96, 2.99], ["Ru", 6.0, -8.98, -8.99], ["Ru", 6.0, -9.0, -6.0], ["Ru", 5.98, -8.98, -2.96], ["Ru", 5.99, -8.98, 0.01], ["Ru", 5.98, -8.98, 2.98], ["Ru", 5.96, -8.99, 5.98], ["Ru", 6.0, -5.98, -8.98], ["Ru", 6.0, -5.98, -5.98], ["Ru", 5.99, -5.99, -2.99], ["Ru", 6.0, -6.0, 0.02], ["Ru", 5.97, -6.0, 2.99], ["Ru", 6.0, -3.0, -5.98], ["Ru", 5.99, -2.99, -2.98], ["Ru", 5.99, -3.0, 0.0], ["Ru", 5.96, -3.0, 2.99], ["Ru", 5.98, 0.02, 0.01], ["Ru", 8.96, -14.98, -2.96], ["Ru", 8.95, -11.97, -5.98], ["Ru", 8.95, -11.97, -2.98], ["Ru", 8.96, -11.98, 0.01], ["Ru", 8.99, -11.98, 3.0], ["Ru", 8.98, -8.99, -5.99], ["Ru", 8.99, -8.99, -2.99], ["Ru", 8.97, -8.97, 0.02], ["Ru", 8.99, -8.97, 2.98], ["Ru", 9.0, -8.98, 5.99], ["Ru", 8.97, -5.98, -8.98], ["Ru", 8.99, -5.99, -6.0], ["Ru", 8.99, -5.99, -2.98], ["Ru", 8.97, -5.98, 0.0], ["Ru", 8.98, -6.0, 2.99], ["Ru", 8.98, -2.98, -5.99], ["Ru", 8.97, -2.98, -2.97], ["Ru", 8.98, -3.0, -0.02], ["Ru", 9.02, -3.0, 3.0], ["Ru", 9.01, 0.01, -0.01], ["Ru", 11.98, -14.97, -2.98], ["Ru", 11.98, -11.99, -6.0], ["Ru", 11.98, -11.98, -2.97], ["Ru", 11.99, -11.96, 0.0], ["Ru", 11.98, -11.96, 3.02], ["Ru", 11.96, -8.96, -5.99], ["Ru", 11.97, -8.96, -3.0], ["Ru", 11.98, -8.97, 0.01], ["Ru", 11.96, -8.99, 2.99], ["Ru", 11.95, -8.96, 5.98], ["Ru", 11.99, -5.98, -8.98], ["Ru", 11.96, -5.99, -5.99], ["Ru", 11.97, -5.99, -3.0], ["Ru", 11.97, -5.99, 0.01], ["Ru", 11.96, -5.98, 3.01], ["Ru", 11.96, -6.0, 5.99], ["Ru", 11.98, -3.0, -5.99], ["Ru", 11.98, -3.01, -2.97], ["Ru", 11.96, -3.01, -0.01], ["Ru", 11.96, -3.01, 3.0], ["Ru", 11.96, 0.01, -0.01], ["Ru", 11.96, -0.01, 2.98], ["Ru", 14.95, -14.95, -2.97], ["Ru", 14.96, -11.98, -2.99], ["Ru", 14.92, -11.97, 0.0], ["Ru", 14.94, -11.96, 3.0], ["Ru", 14.95, -8.99, -5.99], ["Ru", 14.96, -8.98, -2.99], ["Ru", 14.95, -8.97, 0.01], ["Ru", 14.96, -8.99, 3.0], ["Ru", 14.98, -8.96, 5.98], ["Ru", 14.96, -5.98, -5.99], ["Ru", 14.94, -5.98, -2.99], ["Ru", 14.95, -6.0, 0.02], ["Ru", 14.95, -5.97, 3.0], ["Ru", 14.97, -6.01, 5.98], ["Ru", 14.95, -3.0, -6.0], ["Ru", 14.94, -2.99, -2.98], ["Ru", 14.96, -3.01, 0.0], ["Ru", 14.97, -3.0, 3.0], ["Ru", 14.96, 0.03, 0.01], ["Ru", 14.98, 0.0, 2.99]]}, "run_times": ["relaxations with the learned potential PET-MAD, and not DFT, 4 runs (212 atoms): 25 to 30 s each on 4 vCPUs (AMD EPYC).", "PBEsol relaxation, in VASP, 4 runs (212 atoms): 563 to 2,325 s each on 32 vCPUs (AMD EPYC).", "r²SCAN single point with optical matrix elements, in VASP, 6 runs (212 atoms): 1,900 to 3,299 s each on 32 vCPUs (AMD EPYC).", "PBEsol single point with optical matrix elements, in VASP, 6 runs (212 atoms): 965 to 2,524 s each on 32 vCPUs (AMD EPYC, Intel Xeon).", "LDA single point with optical matrix elements, in VASP, 6 runs (212 atoms): 1,701 to 3,212 s each on 32 vCPUs (AMD EPYC, Intel Xeon)."]}